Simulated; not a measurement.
{"formula": "WCrAl2", "space_group": "P4mm", "property": "relaxed structure and formation energy", "method": {"name": "r²SCAN", "program": "dft", "known_error": "On alloys and other crystals with few anions or none in our tests, it missed measured formation enthalpies by 0.05 eV per atom and volumes by 1.5% on average. Its competing phases and elements may have used any of our builds. Put on one zero, their energies agreed within 0.13 meV per atom in nine of ten, but about one magnetic run in fifty ended in another state."}, "notes": ["A learned potential took the relaxation's first steps, and DFT finished it. No distortion of lower symmetry was looked for, except any that an order of spins or orbitals brings, so the crystal may be unstable against one.", "The values with spin–orbit coupling rest on a further run, with no atom moved. All the others leave it out.", "The hull is built from a list of measured and predicted phases of these elements, in the same method. Most of those were relaxed by a learned potential and then loosely by DFT, which in a few left the potential's cell as it was.", "In our tests the cohesive energies of 22 transition metals missed by 0.4 eV per atom on average, and a compound carries its elements' errors in proportion.", "The states at the Fermi level are averaged over about 0.1 eV.", "A label such as Al1 counts that element's sites, in the structure's order.", "The formation energy is relative to bcc W, antiferromagnetic bcc Cr and fcc Al.", "Our list of phases has no other structure of this formula, so none was compared.", "r²SCAN puts the magnetic metals Cr, Fe and Co too low in energy beside many of their compounds, so one that has been made can seem unstable, most of all where that element is among its competing phases. In our tests, the formation energies of CoSb, Co₂P, Zr₂Co, HfCo₂, FeGe, FeSi and Cr₃Si lay about 0.1 to 0.2 eV per atom above measured ones, but those of Pt's alloys with Cr or Fe (CrPt₃, FePt, FePt₃ and Fe₃Pt) lay about as far below."], "structure": {"cell": {"a": 3.11, "c": 5.838}, "sites": [["W", "1a", 0, 0, 0], ["Cr", "1b", 0.5, 0.5, 0.2225], ["Al", "1a", 0, 0, 0.4665], ["Al", "1b", 0.5, 0.5, 0.733]], "relaxed_in": "r²SCAN", "before_relaxation": {"source": "a calculated one from the Alexandria database", "space_group": "P4mm", "cell": {"a": 3.138, "c": 5.843}, "sites": [["W", "1a", 0, 0, 0], ["Cr", "1b", 0.5, 0.5, 0.2238], ["Al", "1a", 0, 0, 0.4682], ["Al", "1b", 0.5, 0.5, 0.7338]]}}, "values": {"formation_energy_eV_per_atom": -0.055, "energy_above_hull_meV_per_atom": 132, "cohesive_energy_eV_per_atom": 4.72, "band_gap_eV": 0.0, "states_at_fermi_level_per_eV_per_atom": 0.4, "unenhanced_sommerfeld_coefficient_mJ_per_K2_per_mol_of_atoms": 0.94, "density_g_per_cm3": 8.52, "volume_Å3_per_atom": 14.12, "magnetic_order": "none", "formation_energy_with_spin_orbit_eV_per_atom": -0.046, "band_gap_with_spin_orbit_eV": 0.0, "states_at_fermi_level_with_spin_orbit_per_eV_per_atom": 0.42, "dimensions_of_bonding": 3, "is_polar": true, "nearest_neighbours_Å": {"W–Cr": 2.55, "Cr–Al": 2.62, "Al–Al": 2.69}, "neighbours": {"W": "4 Cr at 2.55 Å, 6 Al (4 at 2.70, 1 at 2.72 and 1 at 3.11 Å) and 4 W at 3.11 Å", "Cr": "4 W at 2.55 Å and 6 Al (4 at 2.62, 1 at 2.86 and 1 at 2.98 Å)", "Al1": "4 Cr at 2.62 Å, 8 Al (4 at 2.69 and 4 at 3.11 Å) and 2 W at 2.72 and 3.11 Å", "Al2": "8 Al (4 at 2.69 and 4 at 3.11 Å), 4 W at 2.70 Å and 2 Cr at 2.86 and 2.98 Å"}, "shortest_distances_of_other_pairs_Å": {"Cr–Cr": 3.11}, "lowest_mixture_of_other_formulas": [{"formula": "CrAl", "space_group": "Pm-3m", "share_of_atoms": 0.5, "formation_energy_eV_per_atom": -0.232, "structure_is_by_analogy": true}, {"formula": "W3Al8", "space_group": "C2/m", "share_of_atoms": 0.262, "formation_energy_eV_per_atom": -0.2, "structure_is_by_analogy": true}, {"formula": "W3Al", "space_group": "Pm-3n", "share_of_atoms": 0.238, "formation_energy_eV_per_atom": -0.082, "structure_is_by_analogy": true}], "energy_above_that_mixture_meV_per_atom": 132}, "notes_on_the_results": {"notes": ["No lower state came from starting with parallel or opposed spins."]}, "run_times": {"relaxation_and_ground_state": ["The learned potential PET-OMat, first guess at the structure, which DFT may not use (4 atoms): 10 s on 4 vCPUs (AMD EPYC).", "r²SCAN single point, 15 runs: from 6 s (4 atoms, 810 k-points, light settings) to 27 s (8 atoms, 400 k-points, spin-polarised, light settings) on 4 vCPUs (AMD EPYC), summing to 3.1 min.", "r²SCAN single point (16 atoms, 250 k-points, spin-polarised, light settings): 21 s on 16 vCPUs (AMD EPYC).", "r²SCAN relaxation (4 atoms, 648 k-points, 5 steps): 9 s on 4 vCPUs (AMD EPYC).", "r²SCAN relaxation, 3 runs: from 11 s (4 atoms, 3,600 k-points, 5 steps) to 23 s (8 atoms, 288 k-points, spin-polarised, 7 steps) on 16 vCPUs (AMD EPYC), summing to 56 s.", "r²SCAN single point, 4 runs (spin-polarised, light settings): from 20 s (4 atoms, 648 k-points) to 29 s (8 atoms, 360 k-points) on 4 vCPUs (AMD EPYC), summing to 92 s.", "r²SCAN single point with band energies (4 atoms, 810 k-points, bands at 337 k-points): 13 s on 4 vCPUs (AMD EPYC).", "r²SCAN single point with density of states (4 atoms, 2,744 k-points): 21 s on 4 vCPUs (AMD EPYC).", "r²SCAN+SOC single point with density of states (4 atoms, 2,744 k-points): 18 s on 16 vCPUs (AMD EPYC).", "Together these used 48 vCPU-minutes."]}}